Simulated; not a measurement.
{"formula": "Ag2GaAlSe4", "space_group": "I-4", "property": "point defect", "of": {"defect": "Al vacancy"}, "method": {"name": "HSE06 supercell at one k-point, with the atoms held where r²SCAN+rVV10 left them after a search in PBEsol, and corrected for its size", "program": "VASP 6.6.1, with our DFT code for the band gap and the permittivities, and pydefect 0.10.1 for the correction", "known_error": "This sort of defect wasn't checked systematically, but donors' levels deeper than 0.1 eV were 0.3 eV from measured ones on average, and anion vacancies' 0.5 eV."}, "notes": ["Charges from +3 to −3 were calculated, in a supercell of 48 atoms whose images lie 10.9 Å apart. There, at one mean-value k-point, away from Γ, VASP relaxed 40 defect structures with PBEsol, and then, with r²SCAN+rVV10, the best at each charge that the defect held. A relaxation stops, often at its first step in the second functional, once it is predicted to gain under 4 meV more in the first or 8 meV in the second, and that gain is counted. One that runs out of steps may have up to 50 meV left. The size correction (after Kumagai and Oba) uses a static permittivity of 9.2 to 9.4 by axis.", "At a charge of −1 or above, the vacancy's holes can bond the anions around it in many ways. So further starting structures brought those anions together, or moved one towards the empty site. The most promising new structures, if any, were also relaxed in r²SCAN+rVV10, and count where it finds them clearly lower. A still lower one isn't ruled out.", "Only the nearest neighbours are listed, so longer bonds may be left out.", "The remaining notes are on the crystal's structure and ground state.", "r²SCAN+rVV10 puts Cu's and Ag's filled d levels too high, so such a compound's gap is typically 0.6 to 1.1 eV too narrow, and can close."], "caution": "Some of these results are doubtful; see the notes after them.", "values": {"host_band_gap_eV": 1.88, "stable_charges": [1, 0, -1, -2, -3], "transition_levels": [{"charges": "+1/0", "above_valence_band_eV": 0.55, "below_conduction_band_eV": 1.33}, {"charges": "0/-1", "above_valence_band_eV": 0.69, "below_conduction_band_eV": 1.19}, {"charges": "-1/-2", "above_valence_band_eV": 1.22, "below_conduction_band_eV": 0.66}, {"charges": "-2/-3", "above_valence_band_eV": 1.35, "below_conduction_band_eV": 0.53}]}, "structure": {"cell": {"a": 5.985, "c": 10.886}, "sites": [["Ag", "2a", 0, 0, 0], ["Ag", "2c", 0, 0.5, 0.25], ["Ga", "2b", 0, 0, 0.5], ["Al", "2d", 0, 0.5, 0.75], ["Se", "8g", 0.2163, 0.2509, 0.6259]], "relaxed_in": "r²SCAN+rVV10", "starting_structure": "a calculated one from the Open Quantum Materials Database"}, "ground_state": {"method": "r²SCAN+rVV10", "program": "our DFT code", "energy_above_hull_meV_per_atom": 1, "magnetic_order": "none"}, "notes_on_the_results": {"notes": ["VASP then ran HSE06 on seven of the defect's structures and on the perfect cell, with the atoms held. Those are the states that were stable in r²SCAN or might become so, and the hybrid hasn't tested any other charge. The valence-band top is the perfect cell's highest level, moved by r²SCAN's step from its k-point to the true top, and the gap of 1.9 eV is HSE06's by our DFT code.", "A hybrid can put a charge's structures and spins in another order than r²SCAN+rVV10 does, and tends to favour bonds between anions. So any other one that r²SCAN+rVV10 had relaxed was to be repeated too, if by r²SCAN+rVV10's differences of energy it would come within 0.2 eV of being stable in HSE06, within 0.5 eV at a charge that HSE06 hadn't yet run, or within 0.8 eV where it has more such bonds than r²SCAN+rVV10's choice. That added four runs, at a charge of +2, +1 and −1. For the charge of −1, a state with one more such bond and no unpaired electron lies 0.32 eV below the first one that HSE06 ran, and takes its place. r²SCAN+rVV10 had put it 0.19 eV above its own choice.", "As the Fermi level rises through the gap, the defect's charge goes from +1 to 0, then −1, then −2, then −3. (+1/0) lies 0.55 eV above the valence-band top and 1.33 eV below the conduction-band bottom. (0/−1) lies 0.69 eV above the valence-band top and 1.19 eV below the conduction-band bottom. (−1/−2) lies 1.22 eV above the valence-band top and 0.66 eV below the conduction-band bottom. (−2/−3) lies 1.35 eV above the valence-band top and 0.53 eV below the conduction-band bottom.", "At a charge of −3, its 4 nearest Se (at first 2.39 Å away) move about 0.2 Å inwards. At a charge of −2, with one unpaired electron and 51% of the atoms' spin on two Se, its 4 nearest Se (at first 2.39 Å away) move about 0.2 Å inwards. At a charge of −1, its 4 nearest Se (at first 2.39 Å away) move by 0.1 to 0.6 Å inwards, and two Se have formed a bond of 2.45 Å. At a charge of 0, with one unpaired electron and 55% of the atoms' spin on two Se, its 4 nearest Se (at first 2.39 Å away) move by 0.1 to 0.6 Å inwards, and two Se have formed a bond of 2.44 Å. At a charge of +1, one Se atom nearby moves 1.8 Å towards the site, and then has 2 Se at 2.41 to 2.44 Å and 1 Ag at 2.67 Å.", "The charges 0 and −2 are stable by 0.07 eV at most, which is within this method's error, so they may not all be stable."]}, "run_times": {"this_property": ["Our DFT code, r²SCAN single point, 2 runs (8 atoms): 8 s (4×4×4 k-mesh) and 15 s (200 k-points) on 4 vCPUs (AMD EPYC).", "Our DFT code, r²SCAN single point with band energies, 3 runs (8 atoms): from 9 s (4×4×4 k-mesh, bands at 3 k-points) to 21 s (4×4×4 k-mesh, bands at 62 k-points) on 4 vCPUs (AMD EPYC), summing to 40 s.", "Our DFT code, HSE06 single point with band energies (8 atoms, 75 k-points, bands at 2 k-points): 57 s on 16 vCPUs (AMD EPYC).", "Our DFT code, r²SCAN DFPT Γ-point phonons, permittivity and Born charges with their ground state (8 atoms, 128 k-points, further k-points of its own for the field's response): 78 s on 16 vCPUs (AMD EPYC).", "pydefect, finite-size charge corrections, 63 runs: 2 to 4 s each on 4 vCPUs, summing to 2.4 min.", "Its runs, timed or not, include those on the perfect crystal, and the semilocal search for the defect's structures."]}}